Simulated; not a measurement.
{"formula": "C8H4Cu3IN8", "space_group": "C2/m", "property": "magnetic ground state among collinear orders", "method": {"name": "r²SCAN+rVV10", "program": "dft", "known_error": "On insulators without a U in our tests, it told rightly whether a magnet has a net moment or is an antiferromagnet in 124 of 135, missed measured ordered moments by 0.4 μB on average, and gave an order to 9 of 22 that really have none. Its competing phases and elements may have used any of our builds. Put on one zero, their energies agreed within 0.13 meV per atom in nine of ten, but about one magnetic run in fifty ended in another state."}, "notes": ["The values leave out spin–orbit coupling.", "r²SCAN binds monovalent Cu in halides too weakly against divalent Cu and the metal, by 0.3 to 0.5 eV for each Cu atom in our tests against measurement. So it makes the real CuCl, CuBr and CuI unstable, and halides with less Cu too stable.", "r²SCAN+rVV10 puts Cu's and Ag's filled d levels too high, so such a compound's gap is typically 0.6 to 1.1 eV too narrow, and can close."], "values": {"magnetic_order": "none", "kind_of_order_is_decided_in_this_method": true, "net_moment_μB_per_formula_unit": 0.0}, "structure": {"cell": {"a": 13.425, "b": 12.619, "c": 7.845, "beta": 124.62}, "sites": [["Cu", "4g", 0, 0.1355, 0], ["Cu", "4h", 0, 0.1899, 0.5], ["Cu", "4i", 0.206, 0, 0.8038], ["C", "4i", 0.2736, 0, 0.2866], ["C", "4i", 0.4579, 0, 0.7073], ["C", "8j", 0.088, 0.4046, 0.397], ["C", "8j", 0.1808, 0.4043, 0.6084], ["C", "8j", 0.2306, 0.3051, 0.7196], ["N", "8j", 0.1467, 0.3137, 0.0657], ["N", "8j", 0.1535, 0.2126, 0.1229], ["N", "8j", 0.1665, 0.2163, 0.6802], ["N", "8j", 0.2461, 0.144, 0.8162], ["H", "4i", 0.2029, 0, 0.1221], ["H", "4i", 0.4713, 0, 0.1283], ["H", "8j", 0.0529, 0.3307, 0.3121], ["I", "4i", 0.0222, 0, 0.2843]], "relaxed_in": "r²SCAN+rVV10", "starting_structure": "a measured one from the Crystallography Open Database"}, "ground_state": {"method": "r²SCAN+rVV10", "program": "dft", "energy_above_hull_meV_per_atom": 272}, "notes_on_the_results": {"notes": ["No moments survive from a start with parallel spins."]}}